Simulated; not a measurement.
{"property": "formation energy and charge levels of a defect in a 2D semiconductor or insulator", "host": "monolayer h-BN (honeycomb)", "formula": "BN", "defect": "Ir on a site of B", "symbol": "Ir_B", "series": ["Atoms on a site of B, in monolayer h-BN, with what is put in changing", "Monolayers with Ir on the site of a cation, with the host changing"], "method": "Plane-wave PAW DFT in our DFT code, on a free-standing monolayer that repeats only in its plane, with no symmetry and no vibrations. r²SCAN+rVV10 made 65 rough relaxations in a cell of 50 sites at one k-point, from different sites, remade bonds, random moves and net spins, and from the lowest neutral shapes among 120 relaxations in a learned potential. The search had no starts from the learned potential PET-MAD. In 3,051 other cases its starts gave a neutral form over 0.1 eV (4% of a typical gap) below the other first starts' in 1.0%, and such a form of another defect in 2.4%. That test covered only neutral states. r²SCAN+rVV10 relaxed the lowest few at each charge in the main cell of 162 sites at Γ, and HSE06, which has no dispersion here, relaxed the lowest few of those, and each charge's shape at the next. r²SCAN+rVV10 also tried HSE06's lowest. rev-vdW-DF2 relaxed only r²SCAN+rVV10's lowest, or failing that HSE06's. Each of these three functionals has its own lattice, which is held. Forces were brought under 0.025 eV/Å. The charges from −2 to +2 were tried. The screened hybrid is a single point on HSE06's structure. It is r²SCAN with a share of exact exchange that follows the sheet's calculated screening, from 18% at short range to 100% at long range. Spin–orbit coupling is only in the values that name it, which are single points with any moment along the normal. Each listed charge's lowest state in the main cell was tested by our DFT code's search for lower electronic states. A charged cell is corrected to a lone defect by our own form of the dielectric-slab correction (after Komsa and others, Phys. Rev. X 4, 031044), with r²SCAN+rVV10's static polarisabilities and the far atoms' potentials. VASP 6.6.1 repeated r²SCAN+rVV10's structures as single points.", "lab_check_and_known_error": "This kind missed its lab check for levels, sites and ionisation energies, and passed it for the type of doping. The levels were measured by tunnelling in Mo and W dichalcogenides on substrates, while these sheets are free, and are themselves uncertain by 0.1 to 0.35 eV. With spin–orbit shifts added, HSE06's one-electron levels missed 21 measured depths by 0.30 eV on average (14% of the gap, against a mark of 10%), mostly by being shallower, and ordered 87% of clearly different pairs rightly. Its charge transition levels missed 12 by 0.29 eV (15%), the screened hybrid's by 0.27 (14%), and both ordered only 55% rightly. HSE06 had the measured type of doping in 24 of 26 cases, and the site, shape or spin in 10 of 14, some of them measured on thicker crystals, and two hosts' ionisation energies missed by 3% on average. Before doubtful measurements were set aside those were 25 of 29, 10 of 15 and, for three hosts, 6%. No formation energy was checked against a measurement. In r²SCAN+rVV10, and mostly in Mo and W dichalcogenides, a cell about twice as large moved formation energies and levels by 0.02 eV on average (under 1% of the mean energy or gap), though a shallow carrier's can move by 0.2. In that functional VASP repeated 49 formation energies to 0.02 eV on average (0.7% of their mean size), and 99 levels to under 0.01 eV (0.3% of the gap). In 59 cases from across this kind, a search with three times the starts found an HSE06 state that was over 0.1 eV lower (4% of a typical gap) at 10 of 195 charges, by up to 0.85 eV, though at none in a Mo or W dichalcogenide.", "definitions": "A defect counts as named while its guests stay near their sites and no other atom leaves its own by most of a bond. Other defects of the same atoms, such as swaps, weren't searched in full. Charge transition levels are thermodynamic, between the lowest shapes and spins found at each charge, and include the weakly screened energy of charging a sheet in vacuum. Of the band gaps, only the screened hybrid's and G₀W₀'s have that energy too, so a level just beyond another method's edge (a negative depth) can be inside a free sheet's gap. The screened hybrid's depths can be a few tenths of an eV too large, as its gap is mostly wider than G₀W₀'s and lacks spin–orbit coupling. A substrate or a dielectric would narrow the gap, and make donors and acceptors shallower. A carrier spreads over the cell if its mean weight on the outer half of the atoms is over 60% of that on all. A charge that is only such a carrier isn't counted, and a method that doesn't hold a charge has no value for its levels. A defect that is positive at mid-gap acts as a donor, and one that is negative as an acceptor, while a neutral one may still be a deep trap. There two charges are given where a level lies within 0.1 eV, and a neutral defect's spread carrier counts as given up. The screening length is 2π times the in-plane polarisability. One-electron levels are Kohn–Sham eigenvalues above that method's valence band, aligned by the far atoms with no charge correction. They're among the ten bands on either side of the last filled one, less those that spread over the cell. Without spin or spin–orbit coupling each holds two electrons. HSE06's solid reservoirs have r²SCAN+rVV10's cells, which are scaled to its own minimum unless they hold layers, chains or molecules. In a limit that is rich in one of the host's elements, the monolayer sets the other's, and no further compound is considered. A method in which the monolayer is unstable against its elements has no such limits. Heights count from the bent sheet, and nearest atoms are in Å from the defect's middle, with z along the normal. Moments are Hirshfeld's. A small v is a vacancy.", "notes": ["The bottom of this sheet's conduction band is a weakly bound state near the vacuum level, so depths from it are less sure.", "HSE06 suits metals poorly, so its formation energies that rest on metallic Ir are less sure, though the levels don't rest on that. In HSE06, r²SCAN+rVV10 and rev-vdW-DF2 that metal has a cohesion of about 6.4, 7.6 and 7.7 eV an atom.", "Ir_B(+1) bends or strains the whole cell, so its energy depends on the cell's size.", "Ir_B(-1) bends or strains the whole cell, so its energy depends on the cell's size.", "At the charge +2, HSE06 didn't hold a further hole at the defect.", "At the charge -2, HSE06 didn't hold a further electron at the defect.", "In HSE06 the charge +1 is stable over less than 0.15 eV, which is within the method's error."], "host_values": {"lattice_constants_Å": {"HSE06": [2.495], "r²SCAN+rVV10": [2.499], "rev-vdW-DF2": [2.509]}, "bonds_in_HSE06_Å": {"B–N": [1.44]}, "band_gap_eV": {"HSE06": 5.67, "screened hybrid": 7.72, "r²SCAN+rVV10": 5.21, "rev-vdW-DF2": 4.36, "r²SCAN+rVV10 with spin–orbit coupling": 5.21, "G₀W₀ from r²SCAN, on HSE06's structure": 7.34}, "valence_band_from_the_vacuum_eV": {"HSE06": -6.57, "screened hybrid": -7.85, "r²SCAN+rVV10": -6.04, "rev-vdW-DF2": -5.97, "r²SCAN+rVV10 with spin–orbit coupling": -6.04}, "static_screening_length_in_r²SCAN+rVV10_Å": 8.6, "formation_energy_eV_per_formula_unit": {"HSE06": -2.67, "r²SCAN+rVV10": -2.69, "rev-vdW-DF2": -2.55}}, "formation_energy_when_neutral_eV": {"caution": "Some of these results are doubtful; see the notes after them.", "from fcc Ir and α-B": {"HSE06": 7.91, "r²SCAN+rVV10": 8.36, "rev-vdW-DF2": 8.09, "r²SCAN+rVV10 in VASP": 8.34}, "on the two limits": "They are lower bounds, since a guest's own compounds with the host's elements may form first, which can raise them by several eV.", "B-rich, with Ir from fcc Ir": {"HSE06": 7.91, "r²SCAN+rVV10": 8.36, "rev-vdW-DF2": 8.09}, "N-rich, with Ir from fcc Ir": {"HSE06": 5.24, "r²SCAN+rVV10": 5.67, "rev-vdW-DF2": 5.54}, "notes_on_the_results": {"caution": ["The defect bends or strains the whole cell, so its energies depend on the cell's size, and a substrate would change them."]}}, "charge_with_the_Fermi_level_at_mid_gap": {"HSE06": "0", "screened hybrid": "0", "r²SCAN+rVV10": "0", "rev-vdW-DF2": "0"}, "charges_stable_within_the_gap": {"HSE06": [1, 0, -1], "screened hybrid": [1, 0, -1]}, "charge_transition_levels": [{"transition": "(+1/0)", "from_the_vacuum_eV": {"HSE06": -6.5, "screened hybrid": -6.62, "r²SCAN+rVV10": -6.22, "r²SCAN+rVV10 with spin–orbit coupling": -6.19, "r²SCAN+rVV10 in VASP": -6.2}, "above_the_valence_band_eV": {"HSE06": 0.07, "screened hybrid": 1.22, "r²SCAN+rVV10": -0.18, "r²SCAN+rVV10 with spin–orbit coupling": -0.15}, "below_the_conduction_band_eV": {"HSE06": 5.6, "screened hybrid": 6.5, "r²SCAN+rVV10": 5.38, "r²SCAN+rVV10 with spin–orbit coupling": 5.36}}, {"transition": "(0/-1)", "from_the_vacuum_eV": {"HSE06": -1.69, "screened hybrid": -1.78, "r²SCAN+rVV10": -1.69, "rev-vdW-DF2": -1.92, "r²SCAN+rVV10 with spin–orbit coupling": -1.69, "r²SCAN+rVV10 in VASP": -1.68}, "above_the_valence_band_eV": {"HSE06": 4.88, "screened hybrid": 6.07, "r²SCAN+rVV10": 4.35, "rev-vdW-DF2": 4.05, "r²SCAN+rVV10 with spin–orbit coupling": 4.35}, "below_the_conduction_band_eV": {"HSE06": 0.79, "screened hybrid": 1.65, "r²SCAN+rVV10": 0.85, "rev-vdW-DF2": 0.31, "r²SCAN+rVV10 with spin–orbit coupling": 0.85}}], "agreement_of_the_methods": "HSE06, r²SCAN+rVV10 and rev-vdW-DF2 agree on the sign of the formation energy from the elements, and span 0.45 eV, or 5% of the largest. HSE06, screened hybrid, r²SCAN+rVV10 and rev-vdW-DF2 agree on its charge at mid-gap. From the vacuum, the 3 functionals' (+1/0) levels span 0.40 eV, or 7% of HSE06's gap. From the vacuum, the 4 functionals' (0/-1) levels span 0.23 eV, or 4% of HSE06's gap.", "states": [{"charge": 1, "method": "HSE06", "net_spin_μB": 1, "structure": "One Ir lies 1.16 Å along the normal from a site of B, with 3 N at 1.87 Å. The sheet bends by 0.8 Å across the cell.", "largest_moments_μB": ["Ir 0.61", "N 0.09", "N 0.08", "N 0.08"], "Bader_charges_e": ["Ir +1.19"], "one_electron_levels_in_the_gap_eV": {"HSE06": ["2.39 (×2): up, empty, 56% on Ir, 36% on N, 8% on B", "3.21: up, empty, 64% on Ir, 26% on N, 11% on B", "5.52: up, empty, 76% on B, 24% on N", "0.60: down, empty, 56% on Ir, 37% on N, 7% on B", "2.61 (×2): down, empty, 56% on Ir, 36% on N, 8% on B", "3.63: down, empty, 61% on Ir, 27% on N, 12% on B", "5.51: down, empty, 76% on B, 24% on N"], "r²SCAN+rVV10 with spin–orbit coupling": ["0.04: empty", "1.63: empty", "1.74: empty", "1.88: empty", "2.05: empty", "2.68: empty", "3.09: empty", "4.83 (×2): empty", "5.01 (×4): empty", "5.17 (×2): empty"]}, "charge_correction_eV": 0.94, "nearest_atoms": ["Ir 0.00 0.00 1.94", "N 1.40 -0.81 1.00", "N 0.00 1.62 1.00", "N -1.41 -0.81 1.01", "B -1.29 2.22 0.68", "B 1.28 -2.22 0.68", "B 2.56 0.00 0.67", "B 1.28 2.22 0.68", "B -2.57 0.00 0.68", "B -1.28 -2.22 0.68", "N 2.50 1.45 0.64", "N -2.51 1.45 0.65", "N 0.00 -2.89 0.65"]}, {"charge": 0, "method": "HSE06", "net_spin_μB": 0, "structure": "One Ir lies 1.18 Å along the normal from a site of B, with 3 N at 1.89 Å. The sheet bends by 0.9 Å across the cell.", "Bader_charges_e": ["Ir +0.96"], "one_electron_levels_in_the_gap_eV": {"HSE06": ["0.61 (×2): filled, 44% on Ir, 44% on N, 12% on B", "0.90: filled, 56% on Ir, 37% on N, 7% on B", "4.28 (×2): empty, 58% on Ir, 33% on N, 10% on B", "4.81: empty, 58% on Ir, 26% on N, 16% on B"], "r²SCAN+rVV10 with spin–orbit coupling": ["0.64 (×2): filled", "0.74 (×2): filled", "1.19 (×2): filled", "3.24 (×2): empty", "3.50 (×2): empty", "4.16 (×2): empty"]}, "nearest_atoms": ["Ir 0.00 0.00 2.00", "N 0.00 1.65 1.07", "N 1.43 -0.83 1.08", "N -1.43 -0.83 1.08", "B -1.26 2.22 0.71", "B 1.27 2.22 0.72", "B -2.55 -0.01 0.71", "B -1.29 -2.21 0.72", "B 2.55 -0.01 0.72", "B 1.29 -2.21 0.72", "N -2.50 1.44 0.67", "N 2.50 1.44 0.67", "N 0.00 -2.89 0.68"]}, {"charge": -1, "method": "HSE06", "net_spin_μB": 1, "structure": "One Ir lies 1.30 Å along the normal and 0.07 Å sideways from a site of B, with 3 N at 1.92 (×2) and 2.04 Å. The sheet bends by 1.0 Å across the cell.", "largest_moments_μB": ["Ir 0.73", "N 0.11"], "Bader_charges_e": ["Ir +0.63"], "one_electron_levels_in_the_gap_eV": {"HSE06": ["0.21: up, filled, 83% on N, 11% on B, 5% on Ir", "0.26: up, filled, 79% on N, 11% on B, 10% on Ir", "2.16: up, filled, 63% on Ir, 25% on N, 11% on B", "2.28: up, filled, 65% on Ir, 24% on N, 11% on B", "2.58: up, filled, 69% on Ir, 24% on N, 7% on B", "4.13: up, filled, 59% on Ir, 32% on N, 9% on B", "5.60: up, empty, 42% on Ir, 32% on N, 25% on B", "0.00: down, filled, 81% on N, 13% on B, 6% on Ir", "0.23: down, filled, 83% on N, 11% on B, 5% on Ir", "0.36: down, filled, 75% on N, 13% on Ir, 12% on B", "2.38: down, filled, 65% on Ir, 24% on N, 11% on B", "2.46: down, filled, 68% on Ir, 22% on N, 10% on B", "2.80: down, filled, 69% on Ir, 23% on N, 7% on B"], "r²SCAN+rVV10 with spin–orbit coupling": ["0.00: filled", "0.21 (×2): filled", "0.40: filled", "0.48: filled", "2.07: filled", "2.19: filled", "2.34: filled", "2.38: filled", "2.89: filled", "2.93: filled", "3.95: filled", "4.69: empty", "4.82: empty", "4.87: empty", "4.96: empty"]}, "charge_correction_eV": 0.94, "nearest_atoms": ["Ir 0.03 0.02 2.23", "N 1.41 -0.83 1.20", "N -0.01 1.65 1.21", "N -1.51 -0.88 1.26", "B 1.24 -2.19 0.82", "B -1.28 2.18 0.82", "B 2.52 -0.03 0.81", "B 1.23 2.20 0.81", "B -2.58 -0.07 0.83", "B -1.35 -2.20 0.83", "N -2.53 1.42 0.77", "N -0.04 -2.90 0.77", "N 2.48 1.43 0.73"]}], "run_times": ["r²SCAN+rVV10 single point in our DFT code (50 atoms): 9 s on 4 vCPUs (AMD EPYC).", "r²SCAN+rVV10 rough relaxations of the search, up to eight in turn, in our DFT code, 16 runs (50 atoms): 25 to 2,486 s each on 4 vCPUs (AMD EPYC 9755).", "relaxations with a learned potential, and not DFT (50 atoms): 3 s on one shared H100.", "r²SCAN+rVV10 single point in our DFT code, 5 runs (162 atoms): 28 to 224 s each on 16 vCPUs (AMD EPYC, AMD EPYC 9755).", "r²SCAN+rVV10 relaxation in our DFT code, 10 runs (162 atoms): 167 to 2,847 s each on 16 vCPUs (AMD EPYC 9755, Intel Xeon 6975P-C).", "HSE06 single point in our DFT code (162 atoms): 16 s on one H200.", "HSE06 relaxation in our DFT code, 6 runs (162 atoms): 15 to 47 s each on one H100.", "HSE06 search for a lower electronic state in our DFT code, 3 runs (162 atoms): 37 to 41 s each on one H100.", "r²SCAN+rVV10 search for a lower electronic state in our DFT code, 3 runs (162 atoms): 341 to 352 s each on 16 vCPUs (AMD EPYC 9755, Intel Xeon 6975P-C).", "screened hybrid single point in our DFT code (162 atoms): 33 s on one H200.", "screened hybrid single point with a search for a lower electronic state in our DFT code, 3 runs (162 atoms): 48 to 150 s each on one H100.", "rev-vdW-DF2 single point in our DFT code (162 atoms): 27 s on 16 vCPUs (AMD EPYC).", "rev-vdW-DF2 relaxation with a search for a lower electronic state in our DFT code, 3 runs (162 atoms): 97 to 747 s each on 16 vCPUs (AMD EPYC 9755, Intel Xeon 6975P-C).", "r²SCAN+rVV10 spin–orbit single point in our DFT code (162 atoms): 14 s on one H200.", "r²SCAN+rVV10 spin–orbit single point with a search for a lower electronic state in our DFT code, 3 runs (162 atoms): 17 to 57 s each on one H100."]}